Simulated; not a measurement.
{"formula": "FeRu5", "space_group": "Amm2", "property": "magnetic moments under pressure", "method": {"name": "r²SCAN, from cells of slightly less and more volume with the shape and atoms relaxed, at 0 K", "program": "dft", "known_error": "In our tests of r²SCAN on three strongly magnetic metals, the net moment's fall with pressure was within 12% of the measured one in two of them, but three times too small in YFe₂, and in 29 crystals whose d ln m/d ln V was 1 or more, another meta-GGA found no magnetic order in half, and typically differed by a factor of two in the rest."}, "notes": ["The remaining notes are on the crystal's structure and ground state.", "r²SCAN puts the magnetic metals Cr, Fe and Co too low in energy beside many of their compounds, so one that has been made can seem unstable, most of all where that element is among its competing phases.", "r²SCAN can give a metal moments that are too large, or that the real one lacks, and can choose the wrong order."], "values": {"log_moment_slope_with_log_volume": 1.59, "hydrostatic_bulk_modulus_GPa": 292}, "structure": {"cell": {"a": 4.244, "b": 2.705, "c": 13.862}, "sites": [["Fe", "2a", 0, 0, 0], ["Ru", "2a", 0, 0, 0.3355], ["Ru", "2a", 0, 0, 0.6671], ["Ru", "2b", 0.5, 0, 0.1117], ["Ru", "2b", 0.5, 0, 0.448], ["Ru", "2b", 0.5, 0, 0.78]], "relaxed_in": "r²SCAN", "starting_structure": "a calculated one from the Alexandria database"}, "ground_state": {"method": "r²SCAN", "program": "dft", "energy_above_hull_meV_per_atom": 52, "magnetic_order": "antiferromagnetic"}, "notes_on_the_results": {"notes": ["With 2% less and more volume (steps of 0.02 in ln V), and the shape and atoms relaxed, in the same magnetic order, the pressure changes by +6.12 and −5.56 GPa, which is a bulk modulus of 292 GPa. Each 1% of volume changes a by 0.30%, b by 0.35% and c by 0.35%.", "The integral of the spin density's size, which is 0.63 μB per atom, changes by −3.23% when squeezed and by +3.11% when stretched, so d ln m/d ln V is 1.59."]}, "run_times": {"this_property": ["r²SCAN relaxation in a fixed cell, 7 runs (12 atoms, 540 k-points, spin-polarised): from 55 s (3 steps) to 1.8 min (4 steps) on 16 vCPUs (Intel Xeon), summing to 9.1 min."]}}